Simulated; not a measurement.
{"material": "amorphous Hf₆₂Si₃₈ oxynitride with 37% N", "nominal_atomic_percent": {"Hf": 23.07, "N": 23.23, "O": 39.56, "Si": 14.14}, "how_its_cells_were_made": "The learned potential PET-MAD-S 1.6 cooled 6 melts of about 100 atoms (starting temperature 4200 to 4500 K) at 93 to 98 K/ps, with its pressure corrected to DFT's, to 45% of their starting temperature, and then to 300 K in a few ps. VASP, in r²SCAN+rVV10 without spin, then relaxed each glass's atoms and volume at 0 K. Springs kept the hot anions from pairing. So fast a quench leaves more disorder than a real glass has, and the composition may really crystallise or unmix.", "cell": "Number 3 of 6. One cell's values scatter about the glass's.", "atoms_in_the_cell": {"Hf": 23, "N": 24, "O": 40, "Si": 15}, "structure": {"method": "A learned potential's quench, last relaxed in r²SCAN+rVV10 by our DFT code.", "cubic_cell_side_angstrom": 10.896, "positions_angstrom": {"Hf": [[7.8, 4.52, 9.5], [5.79, 3.28, 6.26], [2.72, 5.43, 1.34], [7.56, 7.87, 7.71], [10.03, 9.66, 8.41], [5.52, 1.88, 9.43], [7.94, 0.44, 1.02], [8.81, 1.58, 6.25], [9.85, 4.97, 7.08], [5.77, 5.76, 0.97], [2.13, 8.21, 4.15], [2.19, 3.53, 7.53], [2.19, 0.2, 2.52], [2.71, 10.33, 9.5], [4.86, 5.7, 8.83], [4.31, 2.56, 2.62], [9.41, 1.75, 9.58], [0.7, 5.54, 4.41], [6.32, 0.6, 3.79], [0.32, 2.92, 1.48], [3.55, 1.16, 5.78], [0.86, 2.4, 4.66], [1.66, 6.83, 7.77]], "N": [[4.6, 10.22, 6.38], [6.76, 1.94, 2.26], [0.7, 4.82, 8.35], [0.02, 2.87, 10.25], [9.31, 10.65, 10.41], [4.45, 1.89, 0.36], [4.59, 0.35, 2.49], [10.05, 3.38, 5.63], [8.82, 10.73, 3.0], [8.7, 8.15, 9.49], [5.22, 7.43, 7.32], [2.42, 3.11, 1.45], [9.12, 5.64, 4.88], [0.97, 9.99, 3.78], [7.75, 9.18, 1.22], [5.01, 7.56, 1.69], [4.59, 7.53, 4.52], [0.31, 1.31, 2.69], [5.16, 2.06, 4.7], [4.18, 5.47, 10.67], [7.36, 0.26, 5.57], [3.89, 9.77, 0.22], [2.71, 1.6, 3.95], [9.61, 5.44, 10.04]], "O": [[5.5, 5.17, 5.84], [10.14, 7.97, 0.54], [9.21, 8.62, 6.94], [8.96, 3.3, 8.12], [3.99, 2.77, 6.96], [5.84, 3.89, 8.55], [0.97, 5.07, 0.38], [7.34, 4.32, 0.78], [6.22, 0.23, 10.81], [2.5, 7.37, 0.64], [7.5, 2.35, 9.95], [0.4, 6.32, 6.37], [2.77, 2.95, 9.42], [6.83, 9.73, 7.92], [2.33, 6.07, 3.25], [1.68, 1.76, 6.52], [4.06, 0.61, 8.8], [8.88, 8.09, 3.71], [9.51, 0.66, 7.86], [1.99, 0.81, 0.16], [6.52, 9.22, 3.47], [7.11, 7.28, 5.61], [0.42, 7.43, 4.09], [0.98, 10.2, 8.54], [1.79, 4.14, 5.52], [3.16, 5.45, 7.75], [10.25, 0.84, 5.06], [2.61, 8.12, 6.22], [8.59, 3.85, 3.03], [6.61, 6.15, 9.9], [4.71, 4.53, 2.22], [8.09, 5.77, 7.74], [2.98, 9.08, 2.54], [9.07, 2.26, 1.08], [0.35, 3.97, 3.19], [0.3, 7.56, 9.05], [3.2, 8.57, 8.5], [6.88, 6.6, 3.2], [7.61, 3.19, 5.37], [6.3, 1.44, 7.5]], "Si": [[8.09, 6.84, 4.34], [8.11, 9.21, 2.86], [0.18, 4.52, 9.95], [3.61, 8.4, 1.17], [5.62, 7.79, 3.24], [10.44, 0.05, 3.6], [2.81, 2.27, 0.01], [4.01, 8.69, 7.04], [4.81, 0.2, 0.81], [7.83, 3.13, 1.8], [9.98, 7.09, 10.05], [6.26, 10.77, 6.82], [8.83, 4.02, 4.61], [8.91, 9.01, 0.06], [5.46, 6.79, 5.74]]}}, "density": {"method": "The volume that VASP's r²SCAN+rVV10 gave after the learned potential's quench.", "known_error": "It was 4% from the measured density (root mean square) in 45 oxide glasses and dense films.", "g_per_cm3": 7.06}, "thermal_conductivity": {"method": "Calculated by the harmonic theory of Allen and Feldman, in r²SCAN+rVV10 without spin, by our plane-wave PAW DFT code. That relaxed the cell's atoms again at its volume, to 0.003 eV/Å, and found its force constants by perturbation theory, at 500 eV and Γ. They were interpolated to 4×4×4 wavevectors, with the long-ranged forces of the Born charges. A mode's diffusivity sums its couplings to the others by the heat flux, and we gave that sum's delta function a Gaussian's standard deviation of 1.3 meV, which is four spacings of the lower half of the modes. The modes have Bose–Einstein statistics, and the structure is frozen at every temperature. Anharmonicity, the long free paths of sound waves, any electrons' heat and a film's interfaces are left out.", "known_error": "It usually reads low, and it failed its check on films. For about 55 bulk oxide glasses at room temperature, it gave a median 0.8 of the measured value, and 0.65 to 1.1 for eight in ten. About a quarter of those were measured as diffusivities, which we multiplied by our own heat capacities. For 19 oxide and nitride films the median was 0.8 too, but that range was 0.5 to 1.6, and it predicted the changes between one laboratory's films no better than assuming none. In–Zn and In–Ga–Zn oxides read 0.45 to 0.75, and no oxide of Hf or Zr could be checked. Other temperatures are nearly unchecked, and the cold values can be much lower still, as Si₃N₄'s was at 100 K.", "at_300_k_w_per_m_k": 0.678, "along_x_y_and_z_at_300_k_w_per_m_k": [0.682, 0.715, 0.637], "by_temperature_w_per_m_k": {"100 K": 0.323, "150 K": 0.446, "200 K": 0.544, "250 K": 0.62, "300 K": 0.678, "400 K": 0.756, "500 K": 0.802, "600 K": 0.831}}, "dielectric_response": {"method": "Perturbation theory in r²SCAN+rVV10 by our DFT code, on a shifted 2×2×2 mesh, with the ions' part from the harmonic modes at Γ. One soft mode can dominate that part in a cell.", "known_error": "These weren't themselves checked against measurements. In 356 oxide cells both constants were a median 2% above those of a method in VASP, whose static constant erred by about 25% against measured oxides. That one was 1.6 to 1.8 times too high for five of nine films with much La or Zr, and only 0.4 to 0.6 of the four highest measured constants, those of Nb₂O₅, SrTa₂O₆, LaLuO₃ and a bismuth borate.", "electronic_dielectric_constant": 4.4, "static_dielectric_constant": 15.4, "mean_born_charges_e": {"Hf": 4.72, "N": -2.7, "O": -2.35, "Si": 3.34}}, "run_times": ["r²SCAN+rVV10 relaxation, perturbation theory with a field and Allen–Feldman sums in our DFT code (102 atoms): 654 s on 16 vCPUs (AMD EPYC)."]}